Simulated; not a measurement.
{"formula": "LiIr3", "space_group": "Imm2", "property": "Mössbauer parameters", "of": {"nucleus": "193Ir"}, "method": {"name": "r²SCAN", "program": "dft", "known_error": "These runs use's own PAW data, which differ from the ground state's."}, "notes": ["Spin–orbit coupling is left out, which can move the gradients at and beside Ir. In our tests it moved some heavy elements' by next to nothing, and Bi's in Bi₂Se₃ by over half."], "structure": {"cell": {"a": 2.676, "b": 8.703, "c": 4.67}, "sites": [["Li", "2a", 0, 0, 0], ["Ir", "2b", 0, 0.5, 0.0165], ["Ir", "4d", 0, 0.2403, 0.3246]], "relaxed_in": "r²SCAN", "starting_structure": "a measured one from the Crystallography Open Database"}, "values": {"sites": {"Ir1": {"isomer_shift_mm_per_s": 0.79, "quadrupole_splitting_mm_per_s": -2.33, "Vzz_1e21_V_per_m2": -15.0, "asymmetry": 0.13, "Vzz_axis": "along b"}, "Ir2": {"isomer_shift_mm_per_s": 0.69, "quadrupole_splitting_mm_per_s": -1.19, "Vzz_1e21_V_per_m2": -7.71, "asymmetry": 0.05, "Vzz_axis": "at 87° to its shortest bond (to Li)"}}, "mean_isomer_shift_mm_per_s": 0.73}, "ground_state": {"method": "r²SCAN", "program": "dft", "energy_above_hull_meV_per_atom": 0, "magnetic_order": "none"}, "notes_on_the_results": {"notes": ["The parameters are for atoms at rest. Velocities are for the γ ray of 73 keV. The splitting has the sign of eQVzz, for the ground level's tabulated quadrupole moment Q of +751 mb (Stone, IAEA, INDC(NDS)-0833, 2021). A site's number counts its element's sites in the structure's order.", "By Löwdin's projections in the DFT code, Ir1's d orbitals hold 7.98 electrons, and dxy + dx²−y² − (dxz + dyz)/2 − dz² is +0.22, with z along the axis of Vzz; Ir2's d orbitals hold 7.93 electrons, and dxy + dx²−y² − (dxz + dyz)/2 − dz² is +0.15, with z along the axis of Vzz. These counts move charge from anions to cations, so they compare only between sites with like neighbours, and to about 0.03 electron. A positive imbalance makes Vzz more positive, but uneven p orbitals, which aren't counted, often outweigh it.", "The isomer shift is against Ir metal, from the density at the nucleus by a straight line that is fitted to the measured shifts of 7 sites. So few sites make the known error itself unsure, and five of them are complex ions, which we calculated in salts of our own choice."]}, "run_times": {"this_property": ["r²SCAN single point with electric field gradients (4 atoms, 18,432 k-points): 6.9 min on 4 vCPUs (Intel Xeon).", "r²SCAN single point with electric field gradients on a coarser k-mesh as a check (4 atoms, 7,776 k-points): 59 s on 4 vCPUs (Intel Xeon).", "r²SCAN single point (4 atoms, 4,096 k-points): 38 s on 4 vCPUs (AMD EPYC).", "Together these used 34 vCPU-minutes."]}}